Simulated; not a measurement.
{"formula": "Ta2Se9", "space_group": "C2/c", "property": "electric field gradients and quadrupole couplings", "method": {"name": "r²SCAN+rVV10", "program": "dft", "known_error": "In our tests on 74 crystals, 83 quadrupole couplings of various elements lay typically 10% from the measured ones, and within 25% four times in five, though small ones can be far off."}, "notes": ["The gradients are for atoms at rest. Vzz is the tensor's principal value of largest size. A coupling is the size of eQVzz/h, for the isotope's tabulated quadrupole moment Q (Stone, IAEA, INDC(NDS)-0833, 2021). A site's number counts its element's sites in the structure's order.", "Spin–orbit coupling is left out, which can move the gradients at and beside Ta. In our tests it moved some heavy elements' by next to nothing, and Bi's in Bi₂Se₃ by over half."], "caution": "The crystal's structure or ground state is in some doubt; see the notes after the results.", "structure": {"cell": {"a": 10.887, "b": 12.798, "c": 8.178, "beta": 95.09}, "sites": [["Ta", "8f", 0.1313, 0.2315, 0.4137], ["Se", "4e", 0, 0.0814, 0.25], ["Se", "8f", 0.0588, 0.1475, 0.9583], ["Se", "8f", 0.1038, 0.3065, 0.1031], ["Se", "8f", 0.1615, 0.3484, 0.6793], ["Se", "8f", 0.2344, 0.4186, 0.4433]], "relaxed_in": "r²SCAN+rVV10", "starting_structure": "a guess, made by putting other elements into another crystal's structure, and relaxing or resizing it with learned potentials"}, "values": {"sites": {"Ta": {"Vzz_1e21_V_per_m2": -17.4, "asymmetry": 0.41, "Vzz_axis": "towards a neighbouring Ta", "isotope": "181Ta", "quadrupole_coupling_size_MHz": 1334, "highest_NQR_line_MHz": 281}, "Se1": {"Vzz_1e21_V_per_m2": 56.2, "asymmetry": 0.01}, "Se2": {"Vzz_1e21_V_per_m2": 35.9, "asymmetry": 0.66}, "Se3": {"Vzz_1e21_V_per_m2": 48.0, "asymmetry": 0.08}, "Se4": {"Vzz_1e21_V_per_m2": 48.2, "asymmetry": 0.17}, "Se5": {"Vzz_1e21_V_per_m2": 42.4, "asymmetry": 0.1}}}, "ground_state": {"method": "r²SCAN+rVV10", "program": "dft", "energy_above_hull_meV_per_atom": 31, "magnetic_order": "none"}, "notes_on_the_results": {"notes": ["By Löwdin's projections, Ta's d orbitals hold 3.97 electrons, and dxy + dx²−y² − (dxz + dyz)/2 − dz² is −0.31, with z along the axis of Vzz. These counts move charge from anions to cations, so they compare only between sites with like neighbours, and to about 0.03 electron. A positive imbalance makes Vzz more positive, but uneven p orbitals, which aren't counted, often outweigh it.", "The remaining notes are on the crystal's structure and ground state.", "At its size, the gap in r²SCAN+rVV10 is typically 20 to 40% too narrow, by our tests, and can be under half the real one."]}, "run_times": {"this_property": ["r²SCAN+rVV10 single point with electric field gradients (22 atoms, 75 k-points): 18 s on 16 vCPUs (AMD EPYC).", "r²SCAN+rVV10 single point (22 atoms, 75 k-points): 34 s on 16 vCPUs (AMD EPYC).", "Together these used 14 vCPU-minutes."]}}